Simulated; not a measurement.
{"compound": "C8H22Cl2Ge3N2", "formula": "C8H22Cl2Ge3N2", "g_per_mol": 435.1, "smiles": "[CH3][Ge]([CH3])([CH3])[N]1CC[N]([Ge]([CH3])([CH3])[CH3])[Ge]1([Cl])[Cl]", "crystal": "This packing is hypothetical. The start is the measured structure of C8H22Cl2N2Si3 (at 153 K, Böhme et al., 2007, doi:10.1107/S0108270107045969; COD 2016251), with its Si replaced by Ge. A real crystal of the compound, if there is one, may pack or join in another way, which would probably make it less volatile. As it's used here, it's in Pbcn and is made of molecules, with 4 C8H22Cl2Ge3N2 in a primitive cell.", "method": "Plane-wave PAW DFT in VASP 6.6.1, at 520 eV, without spin–orbit coupling. rev-vdW-DF2 relaxed the crystal, with its cell and in its starting symmetry unless a mode at Γ proved clearly unstable, and the free molecule. r²SCAN-D4, r²SCAN+rVV10 and, in all but the dearest crystals, PBE0-D4 are single points on those structures. The compound is taken to stay this crystal and to evaporate whole: melting, other crystal forms, the loss of a ligand and decomposition weren't calculated, so a value doesn't show that it can be sublimed. Each molecule is in a cube that keeps it over 9 Å from its images, with a dipole correction. The crystal's k-mesh is 3×2×1 for its energies, in a primitive cell of 6.8×13.6×17.8 Å, and repeats over at least 10.5 Å for its relaxation. PBE0's exact exchange is cut off at 7 Å in both phases. No larger or smaller molecule was tried in the vapour. Its vibrations weren't calculated, so it has no vapour pressure, and the crystal's stability is untested.", "known_errors": ["In a check against measurements, rev-vdW-DF2 met our marks for enthalpies and temperatures, but missed our mark for changes between like compounds. They're mostly halides, carbonyls, cyclopentadienyls and β-diketonates, with no amide or alkoxide. Some vibrations, single points and gases' shapes were redone after its first scores.", "On 69 measured crystals the enthalpy's mean error was 13% in rev-vdW-DF2, 13% in r²SCAN-D4, 19% in r²SCAN+rVV10 and 11% in PBE0-D4, with biases of +8%, +3%, +17% and +3%. Part of that is the measurements', as two of one compound differ by 13% on average, in the 39 that have several. In rev-vdW-DF2 the change between 92 like pairs was off by 14 kJ/mol (81% of its mean size), with the right sign in 40 of the 53 changes of 10 kJ/mol or more.", "On 29, the kelvins at which a measured pressure is reached were off by 8%, 12%, 8% and 12%, in that order of methods, and the pressures by a mean 1.0, 1.6, 1.0 and 1.7 powers of ten. For the 16 metal-organics, hypothetical packings included, log10 of the calculated pressure over the measured one averaged +1.2, +1.9, +0.1 and +2.4, and 9 M(acac)3's entropies of sublimation were 12 to 20% too high, which r²SCAN+rVV10's high enthalpies offset.", "Hypothetical packings were off by 24% in 25 enthalpies and 15% in 6 temperatures, in rev-vdW-DF2. The worst temperature, ZrBr4's, was off by -44%.", "A second DFT program, our DFT code, repeated 44 early crystals' static energies on the same structures. It differed by a mean 1.5% in r²SCAN+rVV10, but was always lower in rev-vdW-DF2: by 4 to 7% for compounds with carbon, and by up to 18% for halides.", "In small crystals, 680 eV (six tested) or finer grids (five) moved the static energies by 0.6% at most. Another 3 Å on the least vacuum and the mesh's least repeat (eleven) moved them by up to 0.3%, or 2% in SbI3. A larger cell for the vibrations moved six crystals' entropies by up to 1.6%, and their lowest optical modes by up to 7%, but in 39 whose first cell had forces of over 0.04 eV/Å it moved the entropy by up to 6%, and in 17 of those a low mode by 10 to 58%. ", "For a random 30 early molecules of over 35 atoms, a longer search of the gas's shapes, from another seed, gained at most 0.6 kJ/mol (0.3% of the static energy). "], "spin": {"net_unpaired_electrons": "0", "about": "No other spin of the crystal's own molecule was calculated."}, "sublimation": [{"change": "C8H22Cl2Ge3N2, crystal → C8H22Cl2Ge3N2, gas", "static_energy_kJ_per_mol": {"rev-vdW-DF2": 106.7, "r²SCAN-D4": 96.8, "r²SCAN+rVV10": 107.3, "PBE0-D4": 101.6, "range": "10.5 kJ/mol, 10% of their mean size"}, "enthalpy_at_298_K_kJ_per_mol_guessed_as_2RT_less": {"rev-vdW-DF2": 101.8, "r²SCAN-D4": 91.9, "r²SCAN+rVV10": 102.3, "PBE0-D4": 96.6, "range": "10.4 kJ/mol, 11% of their mean size"}}], "parts_of_the_first_static_energy_kJ_per_mol": {"parting_the_rigid_molecules_in_rev-vdW-DF2": 112.6, "their_relaxing_in_the_gas_in_rev-vdW-DF2": -5.9, "the_D4_term_of_r²SCAN-D4": 65.5, "the_D4_term_of_PBE0-D4": 109.4}, "in_rev-vdW-DF2": {"mean_bonds_Å": {"relaxed_crystal": {"Ge–Cl": 2.193, "Ge–N": 1.843, "Ge–C": 1.957}, "gas": {"Ge–Cl": 2.18, "Ge–N": 1.849, "Ge–C": 1.957}}, "crystal": {"density_g_per_cm3": 1.762, "short_contacts_between_molecules_Å": {"Ge···H": 3.27, "N···H": 2.73, "Cl···H": 2.9}, "space_group": "Pbcn", "hall_symbol": "-P 2n 2ab", "cell_Å_and_degrees": [6.781, 13.625, 17.752, 90.0, 90.0, 90.0], "fractional_sites": "Ge 0.5000 0.9767 0.2500; Ge 0.7947 0.9079 0.1105; Cl 0.6880 0.0796 0.3123; N 0.6448 0.8881 0.1981; C 0.5509 0.7917 0.2111; C 0.8252 0.0500 0.0992; C 0.0459 0.8415 0.1278; C 0.6465 0.8500 0.0266; H 0.6648 0.7337 0.2105; H 0.4408 0.7743 0.1669; H 0.6815 0.0855 0.0900; H 0.9215 0.0654 0.0507; H 0.8947 0.0808 0.1499; H 0.1096 0.8676 0.1812; H 0.1498 0.8574 0.0817; H 0.0241 0.7616 0.1311; H 0.6273 0.7706 0.0353; H 0.5002 0.8847 0.0227; H 0.7248 0.8614 0.9730"}, "gas": {"C8H22Cl2Ge3N2": {"search": "The learned potential OrbMol-v2 relaxed 16 shaken starts, with any groups turned, and no other isomer tried. DFT relaxed the shape that it has in the crystal's start, and the potential's lowest. They ended within 0.3 kJ/mol.", "dipole_D": 2.87, "structure_Å": "Ge 0.398 0.258 -0.092; Ge -2.005 1.682 -1.809; Ge 1.337 -2.116 1.964; Cl 1.990 -0.149 -1.524; Cl 1.054 2.127 0.820; N -1.257 0.252 -0.851; N 0.042 -1.041 1.132; C -2.102 -0.532 0.072; C -1.238 -1.639 0.701; C -3.393 0.900 -2.946; C -2.772 2.974 -0.547; C -0.545 2.456 -2.849; C 2.862 -0.949 2.312; C 0.511 -2.773 3.614; C 1.806 -3.602 0.771; H -2.937 -0.991 -0.485; H -2.532 0.094 0.882; H -1.764 -2.064 1.573; H -1.093 -2.450 -0.044; H -2.957 0.126 -3.593; H -3.843 1.679 -3.578; H -4.189 0.448 -2.337; H -3.555 2.503 0.064; H -3.220 3.816 -1.094; H -1.985 3.358 0.116; H 0.217 2.889 -2.185; H -0.073 1.687 -3.476; H -0.938 3.253 -3.496; H 2.550 -0.078 2.903; H 3.306 -0.600 1.370; H 3.628 -1.505 2.874; H 1.236 -3.373 4.181; H -0.360 -3.405 3.390; H 0.188 -1.925 4.234; H 2.560 -4.245 1.247; H 2.216 -3.208 -0.170; H 0.921 -4.214 0.545"}}}, "run_times": ["r²SCAN single point on a molecule, to choose its spin, in VASP (37 atoms): 85 s on 16 vCPUs (AMD EPYC).", "rev-vdW-DF2 relaxation of a crystal and its cell in VASP (148 atoms): 1,461 s on 16 vCPUs (AMD EPYC).", "single points on a crystal, up to r²SCAN+rVV10, in VASP (148 atoms): 926 s on 16 vCPUs (Intel Xeon).", "single points on a crystal, up to PBE0, in VASP (148 atoms): 5,278 s on 32 vCPUs (AMD EPYC).", "rev-vdW-DF2 single point on a molecule in its crystal's shape, in VASP (37 atoms): 192 s on 16 vCPUs (AMD EPYC).", "a search of a molecule's shapes, with the learned potential OrbMol-v2 (37 atoms): 31 s on 8 vCPUs (Intel Xeon).", "rev-vdW-DF2 relaxation of a molecule in VASP, 2 runs (37 atoms): 398 to 666 s each on 16 vCPUs (AMD EPYC).", "single points on a molecule, up to r²SCAN+rVV10, in VASP (37 atoms): 448 s on 16 vCPUs (AMD EPYC).", "single points on a molecule, up to PBE0, in VASP (37 atoms): 251 s on 16 vCPUs (AMD EPYC)."]}